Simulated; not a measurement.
{"formula": "Ca2ZrTiO6", "space_group": "P2_1/c", "property": "Seebeck coefficient against doping and temperature", "of": {"carriers": "holes"}, "method": {"name": "Boltzmann equation at a constant relaxation time, on r²SCAN's bands with spin–orbit coupling", "program": "The DFT code and BoltzTraP2 26.3.1", "known_error": "In our only tests with gaps over 1 eV in r²SCAN, on three oxides and TiCoSb, whose gaps reach 2.2 eV, it fell short of all 14 measured coefficients, typically by a third."}, "notes": ["BoltzTraP2 interpolated the bands from 223 k-points that symmetry leaves distinct, and misses further points near the edges by about 4 meV.", "Each mass is that of one parabolic band with as many holes and the same conductivity or Seebeck coefficient.", "The values without an axis are for grains of all orientations side by side. In so low a symmetry the axes are the conductivity's principal ones, which are found anew at each doping and temperature.", "While one sign of carrier conducts, the coefficient depends on how the relaxation time changes with energy, and not on its length. The second set of values has scattering in proportion to the density of states, which in doped crystals missed measurements by more, nearly always falling short, and sometimes had the wrong sign.", "Doping only moves the Fermi level in the static crystal's bands, which is crude at 10²¹ per cm³. Phonon drag and polarons are left out, and whether the crystal can be so doped or so heated isn't calculated.", "The remaining notes are on the crystal's structure and ground state.", "In a wide-gap oxide of Ti, V, Nb, Ta, Mo or W, the gap in r²SCAN is typically 0 to 15% below the measured edge of absorption, by our tests."], "caution": "Some of these results are doubtful; see the notes after them.", "structure": {"cell": {"a": 5.47, "b": 5.62, "c": 9.523, "beta": 124.81}, "sites": [["Ca", "4e", 0.2623, 0.0491, 0.7501], ["Zr", "2a", 0, 0, 0], ["Ti", "2d", 0.5, 0, 0.5], ["O", "4e", 0.1645, 0.0303, 0.2582], ["O", "4e", 0.2601, 0.6975, 0.0487], ["O", "4e", 0.3556, 0.2119, 0.0503]], "relaxed_in": "r²SCAN", "starting_structure": "a calculated one from the Alexandria database"}, "values": {"net_doping_per_cm3": [1e+18, 1e+19, 1e+20, 1e+21], "seebeck_coefficient_microvolt_per_K": {"300 K": [742, 544, 354, 192], "600 K": [868, 670, 472, 280], "900 K": [923, 725, 527, 330]}, "seebeck_coefficient_with_scattering_by_density_of_states_microvolt_per_K": {"300 K": [568, 370, 180, 40], "600 K": [735, 537, 340, 160], "900 K": [828, 629, 432, 244]}, "seebeck_coefficient_by_axis_microvolt_per_K": {"best conducting": {"300 K": [698, 500, 311, 166], "600 K": [854, 655, 459, 275], "900 K": [916, 718, 520, 324]}, "second": {"300 K": [781, 583, 390, 210], "600 K": [869, 671, 472, 272], "900 K": [940, 742, 544, 347]}, "third": {"300 K": [779, 581, 386, 204], "600 K": [885, 687, 489, 295], "900 K": [913, 715, 517, 320]}}, "conductivity_over_relaxation_time_1e18_per_ohm_m_s": {"300 K": [0.0068, 0.068, 0.65, 5.3], "600 K": [0.0039, 0.039, 0.39, 3.6], "900 K": [0.0031, 0.031, 0.31, 3.0]}, "conductivity_over_relaxation_time_by_axis_1e18_per_ohm_m_s": {"best conducting": {"300 K": [0.0094, 0.094, 0.87, 5.9], "600 K": [0.0042, 0.042, 0.42, 3.9], "900 K": [0.0033, 0.033, 0.33, 3.2]}, "second": {"300 K": [0.0058, 0.058, 0.57, 5.2], "600 K": [0.0039, 0.039, 0.39, 3.7], "900 K": [0.0031, 0.031, 0.31, 3.0]}, "third": {"300 K": [0.0051, 0.051, 0.51, 4.6], "600 K": [0.0035, 0.035, 0.35, 3.4], "900 K": [0.0031, 0.031, 0.3, 3.0]}}, "fermi_level_below_the_valence_band_top_eV": {"300 K": [-0.14, -0.08, -0.02, 0.04], "600 K": [-0.38, -0.26, -0.14, -0.02], "900 K": [-0.64, -0.46, -0.28, -0.1]}, "conductivity_mass_in_electron_masses": {"300 K": [4.1, 4.2, 4.3, 5.4], "600 K": [7.3, 7.3, 7.3, 7.7], "900 K": [9.0, 9.0, 9.0, 9.2]}, "seebeck_mass_in_electron_masses": {"300 K": [6.9, 6.9, 7.2, 8.9], "600 K": [9.1, 9.1, 9.2, 9.3], "900 K": [9.3, 9.3, 9.3, 9.3]}, "highest_power_factor_over_relaxation_time_1e10_W_per_m_K2_s": {"300 K": 19, "600 K": 29, "900 K": 33}, "doping_at_that_power_factor_per_cm3": {"300 K": 1e+21, "600 K": 1e+21, "900 K": 1e+21}, "seebeck_coefficient_at_that_power_factor_microvolt_per_K": {"300 K": 192, "600 K": 280, "900 K": 330}, "gap_of_these_bands_eV": 3.43}, "ground_state": {"method": "r²SCAN", "program": "dft", "energy_above_hull_meV_per_atom": 13, "magnetic_order": "none"}, "notes_on_the_results": {"notes": ["The bands have a gap of 3.43 eV, against a gap of 3.44 eV without spin–orbit coupling.", "Within 0.3 eV of their top, the valence bands have maxima at Γ (one valley), at Γ (one valley, 0.04 eV lower), at a point near k = (0.07, 0, −0.07) (2 valleys, 0.09 eV lower), at a point near k = (0.47, 0.36, −0.28) (one valley, 0.10 eV lower) and further off at other points. Here k is in the reciprocal axes of the conventional cell. Valleys with a barrier of under 15 meV between them count as one.", "The highest power factor is sought among the dopings of 10¹⁷ to 10²¹ per cm³ that give the coefficient the carriers' own sign, and leave the Fermi level within 0.5 eV of the gap. At 300, 600 and 900 K it is still rising at one of those limits."]}, "run_times": {"this_property": ["r²SCAN+SOC single point with band energies, 3 runs (20 atoms, 36 k-points): from 16 s (bands at 12 k-points) to 1.7 min (bands at 190 k-points) on 16 vCPUs, summing to 2.5 min.", "BoltzTraP2, band interpolation and Boltzmann transport (20 atoms, 21 bands, 223 irreducible k-points): 8 s on 4 vCPUs (Intel Xeon).", "BoltzTraP2, band interpolation and search for valleys (20 atoms, 21 bands, 223 irreducible k-points): 4 s on 4 vCPUs (Intel Xeon).", "Together these used 41 vCPU-minutes."]}}